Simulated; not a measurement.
{"formula": "ZrNi5B2", "space_group": "Immm", "property": "plasma frequency and Fermi velocity", "method": {"name": "r²SCAN", "program": "The DFT code and BoltzTraP2 26.3.1", "known_error": "In our tests on 28 metals, its plasma frequencies missed the measured ones by 13% in the median and were mostly too high, most of all in the magnets Fe and FeSn, at 1.7 and 2.6 times the measured."}, "notes": ["BoltzTraP2 interpolated the bands from 381 irreducible k-points. The sums over the Fermi surface are at 300 K, without spin–orbit coupling. The plasma frequency is Drude's, unscreened. All electrons are taken to have one mean free path λ, which isn't calculated. Correlations that make electrons heavier are left out."], "values": {"plasma_frequency_eV": 4.02, "rms_fermi_velocity_1e5_m_per_s": 4.12, "resistivity_times_mean_free_path_1e-16_ohm_m2": 13.2, "lowest_plasma_frequency_eV": 2.98, "highest_plasma_frequency_eV": 4.8, "resistivity_times_mean_free_path_along_best_axis_1e-16_ohm_m2": 9.49, "resistivity_times_mean_free_path_along_worst_axis_1e-16_ohm_m2": 22.1}, "structure": {"cell": {"a": 3.388, "b": 6.099, "c": 8.08}, "sites": [["Zr", "2a", 0, 0, 0], ["Ni", "2d", 0.5, 0, 0.5], ["Ni", "8l", 0, 0.1926, 0.3446], ["B", "4j", 0.5, 0, 0.2514]], "relaxed_in": "r²SCAN", "starting_structure": "a calculated one from the Alexandria database"}, "ground_state": {"method": "r²SCAN", "program": "dft", "energy_above_hull_meV_per_atom": 24, "magnetic_order": "none"}, "notes_on_the_results": {"notes": ["The plasma frequency is 4.80 eV along b, 4.07 along a and 2.98 along c, with a root mean square of 4.02. On their own k-mesh, these sums have 0.38 states per eV and atom at the Fermi level.", "The resistivity times λ is 9.49 × 10⁻¹⁶ Ω m² along b, 12.9 along a and 22.1 along c, with a harmonic mean of 13.2."]}, "run_times": {"this_property": ["r²SCAN single point with band energies (8 atoms, 576 k-points, bands at 154 k-points): 18 s on 4 vCPUs (AMD EPYC).", "r²SCAN single point with band energies, 2 runs (8 atoms, 576 k-points): 8 s (bands at 320 k-points) and 12 s (bands at 381 k-points) on 16 vCPUs (AMD EPYC).", "BoltzTraP2, band interpolation and Boltzmann transport, 2 runs (8 atoms, 5 bands): 4 s (154 irreducible k-points) and 4 s (381 irreducible k-points) on 4 vCPUs (Intel Xeon).", "Together these used 7.1 vCPU-minutes."]}}